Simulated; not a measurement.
{"formula": "La2Ru12As7", "space_group": "P-6", "property": "relaxed structure and formation energy", "method": {"name": "r²SCAN", "program": "dft", "known_error": "On compounds other than oxides and halides in our tests, it missed measured formation enthalpies by 0.06 eV per atom and volumes by 1.6% on average. Its competing phases and elements may have used any of our builds. Put on one zero, their energies agreed within 0.13 meV per atom in nine of ten, but about one magnetic run in fifty ended in another state."}, "notes": ["A learned potential took the relaxation's first steps, and DFT finished it. No distortion of lower symmetry was looked for, except any that an order of spins or orbitals brings, so the crystal may be unstable against one.", "The hull is built from a list of measured and predicted phases of these elements, in the same method. Most of those were relaxed by a learned potential and then loosely by DFT, which in a few left the potential's cell as it was.", "In our tests the cohesive energies of 22 transition metals missed by 0.4 eV per atom on average, and a compound carries its elements' errors in proportion.", "The states at the Fermi level are averaged over about 0.1 eV.", "A label such as La1 counts that element's sites, in the structure's order.", "The formation energy is relative to double hcp La, hcp Ru and black As (not its usual form).", "Our list of phases has no other structure of this formula, so none was compared."], "values": {"formation_energy_eV_per_atom": -0.464, "energy_above_hull_meV_per_atom": 47, "cohesive_energy_eV_per_atom": 5.39, "band_gap_eV": 0.0, "states_at_fermi_level_per_eV_per_atom": 0.45, "unenhanced_sommerfeld_coefficient_mJ_per_K2_per_mol_of_atoms": 1.06, "density_g_per_cm3": 10.03, "volume_Å3_per_atom": 15.89, "magnetic_order": "none", "dimensions_of_bonding": 3, "is_polar": false, "nearest_neighbours_Å": {"Ru–As": 2.31, "La–As": 3.08}, "neighbours": {"La1": "6 As at 3.17 Å and 12 Ru (6 at 3.25, 3 at 3.34 and 3 at 3.49 Å) [LaAs₆ trigonal prism; 3 more As at 4.00 Å]", "La2": "6 As at 3.08 Å and 9 Ru (6 at 3.24 and 3 at 3.36 Å) [LaAs₆ trigonal prism; 3 more As at 4.04 Å]", "Ru1 and Ru3": "4 As at 2.42 to 2.53 Å, 5 Ru at 2.67 to 3.05 Å and 3 La at 3.24 to 3.49 Å [RuAs₄ tetrahedron, angles 106 to 116°]", "Ru2": "4 As (1 at 2.31, 1 at 2.39 and 2 at 2.52 Å), 7 Ru at 2.67 to 2.94 Å and 1 La at 3.34 Å [RuAs₄ tetrahedron, angles 101 to 112°]", "Ru4": "5 As (1 at 2.45, 2 at 2.68 and 2 at 2.88 Å) and 9 Ru at 2.88 to 3.05 Å [1 more As at 3.54 Å]", "As1": "9 Ru (3 at 2.31 and 6 at 2.68 Å)", "As2": "7 Ru (5 at 2.39 to 2.49 and 2 at 2.88 Å) and 2 La at 3.08 Å", "As3": "7 Ru at 2.45 to 2.53 Å and 2 La at 3.17 Å"}, "lowest_mixture_of_other_formulas": [{"formula": "Ru", "share_of_atoms": 0.452}, {"formula": "RuAs2", "space_group": "Pnnm", "share_of_atoms": 0.357, "formation_energy_eV_per_atom": -0.451, "structure_is_from": "the Materials Project"}, {"formula": "LaAs", "space_group": "Fm-3m", "share_of_atoms": 0.191, "formation_energy_eV_per_atom": -1.838, "structure_is_from": "the Materials Project"}], "energy_above_that_mixture_meV_per_atom": 47}, "structure": {"cell": {"a": 9.76, "c": 4.044}, "sites": [["La", "1a", 0, 0, 0], ["La", "1d", "1/3", "2/3", 0.5], ["Ru", "3j", 0.0903, 0.3939, 0], ["Ru", "3j", 0.3944, 0.2174, 0], ["Ru", "3k", 0.0525, 0.7698, 0.5], ["Ru", "3k", 0.552, 0.1258, 0.5], ["As", "1e", "2/3", "1/3", 0], ["As", "3j", 0.0818, 0.6374, 0], ["As", "3k", 0.2702, 0.0458, 0.5]], "relaxed_in": "r²SCAN", "before_relaxation": {"source": "a calculated one from the Alexandria database", "space_group": "P-6", "cell": {"a": 9.837, "c": 4.061}, "sites": [["La", "1a", 0, 0, 0], ["La", "1d", "1/3", "2/3", 0.5], ["Ru", "3j", 0.0914, 0.3935, 0], ["Ru", "3j", 0.3939, 0.2172, 0], ["Ru", "3k", 0.0523, 0.77, 0.5], ["Ru", "3k", 0.5513, 0.124, 0.5], ["As", "1e", "2/3", "1/3", 0], ["As", "3j", 0.0818, 0.636, 0], ["As", "3k", 0.2691, 0.0456, 0.5]]}}, "notes_on_the_results": {"notes": ["Through its 6 As, each La shares faces with 2 La, edges with 12 Ru, and corners with 18 Ru. Through their 4 As, Ru1 and Ru3 each share edges with 3 La and 5 Ru, and corners with 2 La and 14 Ru (Ru–As–Ru 106 to 148°). Through its 4 As, Ru2 shares edges with 1 La and 7 Ru, and corners with 4 La and 12 Ru (Ru–As–Ru 107 to 148°). Through its 5 As, Ru4 shares edges with 1 La and 11 Ru, and corners with 4 La and 12 Ru (Ru–As–Ru 112 to 142°).", "No lower state came from starting with parallel or opposed spins."]}, "run_times": {"relaxation_and_ground_state": ["The learned potential PET-MAD, first guess at the structure, which DFT may not use (21 atoms): 17 s on 4 vCPUs (AMD EPYC).", "r²SCAN single point, 3 runs (21 atoms): from 36 s (144 k-points, light settings) to 68 s (54 k-points, spin-polarised) on 4 vCPUs (Intel Xeon), summing to 2.4 min.", "r²SCAN single point, 9 runs: from 25 s (21 atoms, 300 k-points) to 3.0 min (42 atoms, 80 k-points, spin-polarised, light settings) on 16 vCPUs (Intel Xeon), summing to 13 min.", "r²SCAN relaxation (21 atoms, 144 k-points, 6 steps): 31 s on 16 vCPUs (Intel Xeon).", "r²SCAN single point with band energies (21 atoms, 160 k-points, bands at 109 k-points): 74 s on 16 vCPUs (Intel Xeon).", "Together these used 4.0 vCPU-hours."]}}